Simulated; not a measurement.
{"title": "Co-reactant's ligand exchange, on α-cristobalite SiO₂(101) with 4.9 single silanols per nm²: first Hf(NEtMe)₄ binds at O–H and loses NEtMe as HNEtMe; and in this step H₂O replaces the grafted group's NEtMe with OH, releasing HNEtMe, helped by one H₂O from the gas, which passes the proton on", "sort": "co-reactant's ligand exchange", "process": "Steps of this sort occur in a co-reactant's half-cycle of atomic layer deposition. These molecules and this surface are one of many combinations that were calculated for comparison, and need not be a working process.", "equation": "O–Hf(NEtMe)₃* + H₂O + H₂O → O–Hf(NEtMe)₂(OH)* + HNEtMe + H₂O", "notation": "A star marks what is bound to the surface. The atoms before a grafted atom count the surface's hydrogens that its ligands have taken, and it may be bonded to more. NEtMe is ethylmethylamido. Energies from the gas include the helping molecule's own adsorption.", "surface": "α-cristobalite SiO₂(101) with 4.9 single silanols per nm², carrying the product of O–H* + Hf(NEtMe)₄ → O–Hf(NEtMe)₃* + HNEtMe. Its Hf atom is bonded to one O and one OH of the face's own", "molecules": ["Hf(NEtMe)₄, tetrakis(ethylmethylamido)hafnium (TEMAH)", "H₂O, water", "HNEtMe, ethylmethylamine"], "series": [{"series": "on α-cristobalite SiO₂(101) with 4.9 single silanols per nm²: first M(NEtMe)₄ binds at O–H and loses NEtMe as HNEtMe; and in this step H₂O replaces the grafted group's NEtMe with OH, releasing HNEtMe, helped by one H₂O from the gas, which passes the proton on", "what_changes": "the central atom M", "here": "Hf"}, {"series": "on α-cristobalite SiO₂(101) with 4.9 single silanols per nm²: first HfL₄ binds at O–H and loses L as HL; and in this step H₂O replaces the grafted group's L with OH, releasing HL, helped by one H₂O from the gas, which passes the proton on", "what_changes": "the ligand L", "here": "NEtMe"}, {"series": "on α-cristobalite SiO₂(101) with 4.9 single silanols per nm²: first Hf(NEtMe)₄ binds at O–H and loses NEtMe as HNEtMe; and in this step H₂O replaces the grafted group's NEtMe with OH, releasing HNEtMe, with or without a helper, whose own adsorption counts in energies from the gas", "what_changes": "the helping molecule", "here": "one H₂O from the gas, which passes the proton on"}], "method": {"slab": "The slab was cut from the bulk crystal, with two sheets of tetrahedra. Its lowest layers are held at the bulk's places, and their cut bonds are capped with H. Its top was annealed with the learned potential PET-MAD-S 1.6, and r²SCAN+rVV10 then chose among several forms. The cell has r²SCAN+rVV10's own lattice constants. For this record DFT relaxed all but the 40 held atoms of the slab's 148 (HfSi₃₂C₉H₃₉N₃O₆₄), in a periodic cell of 12.86 by 12.86 Å at 99° (1.63 nm²) that is 27.5 Å high.", "dft": "Plane-wave PAW DFT in our DFT code, with a cutoff of 540 eV (around which the plane waves fade out), the Γ point alone, Gaussian smearing of 0.01 eV and a dipole correction. Each gas is one molecule in a box, at the same cutoff. Structures were converged on r²SCAN+rVV10's own forces, to 0.03 eV/Å unless a doubt says otherwise, by our optimiser, in which a learned potential only chooses the next point. Each energy is then a single point with a search for lower electronic states, magnetic ones included. The values in HSE06-D3(BJ), rev-vdW-DF2, RPBE and ωB97M-V are such single points on r²SCAN+rVV10's structures, and not those methods' own minima or saddles. RPBE has no dispersion term, so can put a state that dispersion binds, as it does a large adsorbed molecule, far too high.", "search": "Paths were searched with the potential PET-MAD (PET-MAD-S 1.6, learned from r²SCAN without spin), with D3(BJ) added. From 3 choices of reacting atoms it relaxed 250 poses with the bonds half made, tried to climb from 33 of them to saddles, and drove the bonds from 20 other starts, and found 52 paths, repeats included. A second learned potential made 151 further searches for saddles and relaxed 200 poses of the adsorbed gas. The path that is given began as the second potential's proposal. 9 of the lowest paths were then tried in DFT. The record gives one that runs downhill from the gas if there is one, and otherwise the lowest, preferring those without side reactions. Each saddle has a negative curvature in DFT, and was followed down on both sides. A lower path, or another reaction altogether, may exist. Any barrier between the gas and the path's start wasn't searched for in DFT.", "zero_point_terms": "They are harmonic, from the vibrations of 20 atoms at and around the reacting bonds, with all the others held. Each is for r²SCAN+rVV10's own states, and needn't suit a method whose value is between others. None is given for a value whose free molecule isn't wholly among those atoms.", "warnings": "The optimiser's points go through the program's interface for dynamics, which can warn of a trajectory's energy whenever the search jumps to an unrelated structure. A real change of electronic state at a given structure shows against its single point, and is then listed as a doubt."}, "known_errors": ["This sort of step missed our check against measurements. Against 4 measured apparent activation energies, of silanes with silica's OH and of water with Al–CH₃, with zero-point terms added, r²SCAN+rVV10 was off by 0.27 eV on average (31% of their mean size), and too low in 2. On the same structures the error was 0.26 eV (30%) in HSE06-D3(BJ), 0.28 eV (33%) in rev-vdW-DF2, 0.48 eV (56%) in RPBE. Of 5 differences over 0.3 eV between those cases, r²SCAN+rVV10 had the right sign in 3, and was off by 0.45 eV (55%) on average. One reference was measured in supercritical CO₂, and one is our slope through two measured rates. No barrier of a metal precursor, or on a nitride, was checked. As a rough test of energies, one molecule's ligand exchanges in r²SCAN+rVV10 released this share of a whole cycle's measured heat, which includes the film's condensation: 72% for Al₂O₃.", "In 97 random steps of this kind, searched with one potential, a second search with twice the tries found a path more than 0.1 eV lower, or one with no barrier, in 16, where barriers averaged 0.9 eV. Three slower ones hadn't ended, and neither search can find a mechanism that wasn't among its routes.", "On our structures, mostly of non-metals, VASP's single points repeated 133 of r²SCAN+rVV10's barriers to 0.008 eV on average (1% of their mean size), and 159 reaction energies to 0.012 eV (1%). A finer k-mesh moved such values by under 0.01 eV on average (under 1%), and by 0.17 eV at most.", "Energies are electronic ones, extrapolated to no smearing, with no zero-point, thermal or entropy terms and no spin–orbit coupling. They hold for this slab and coverage, and the slab's size wasn't varied for this case."], "reacting_bonds": {"site_and_mechanism": "at the grafted Hf, with H₂O passing the proton on", "bonds_to_form": ["H150–O152", "H153–N127", "Hf112–O149"], "bonds_to_break": ["O152–H153", "O149–H150"], "bonds_free_to_break_or_stay": ["Hf112–N127"]}, "outcome": "One saddle was found on the path. The path's largest rise is from the path's end to the products apart.", "values": [{"quantity": "barrier", "definition": "The energy of the saddle less that of the adsorbed complex. The path itself starts 0.28 eV above the latter, and no barrier between those two was calculated.", "eV": {"r²SCAN+rVV10": 0.35, "HSE06-D3(BJ)": 0.48, "rev-vdW-DF2": 0.42, "RPBE": 0.62, "ωB97M-V": 0.53}, "agreement": "The slab's 4 methods with dispersion span 0.18 eV, or 51% of r²SCAN+rVV10's value.", "zero_point_term_to_add_eV": {"r²SCAN+rVV10": -0.12}}, {"quantity": "saddle's energy from the gas", "definition": "The energy of the saddle less that of the reactants apart. It's negative where the saddle lies below the gas's level.", "eV": {"r²SCAN+rVV10": -0.98, "HSE06-D3(BJ)": -0.77, "rev-vdW-DF2": -0.82, "RPBE": 0.11, "ωB97M-V": -0.68}, "agreement": "The slab's 4 methods with dispersion agree on the sign, and span 0.30 eV, or 31% of r²SCAN+rVV10's value. RPBE, without dispersion, has the opposite sign to r²SCAN+rVV10.", "zero_point_term_to_add_eV": {"r²SCAN+rVV10": 0.1}}, {"quantity": "reverse barrier", "definition": "The energy of the saddle less that of the path's end.", "eV": {"r²SCAN+rVV10": 0.61, "HSE06-D3(BJ)": 0.65, "rev-vdW-DF2": 0.58, "RPBE": 0.67, "ωB97M-V": 0.8}, "agreement": "The slab's 4 methods with dispersion span 0.22 eV, or 36% of r²SCAN+rVV10's value.", "zero_point_term_to_add_eV": {"r²SCAN+rVV10": -0.17}}, {"quantity": "largest rise", "definition": "Each method's own largest rise from one state to a later one, between the reactants and the products, among the states that it calculated. In r²SCAN+rVV10 it's from the path's end to the products apart.", "eV": {"r²SCAN+rVV10": 1.19, "HSE06-D3(BJ)": 1.07, "rev-vdW-DF2": 1.02, "RPBE": 0.62, "ωB97M-V": 1.11}, "agreement": "The slab's 4 methods with dispersion span 0.17 eV, or 14% of r²SCAN+rVV10's value."}, {"quantity": "adsorption energy", "definition": "The energy of the adsorbed complex less that of the reactants apart. It's negative where the gas binds, before it reacts. Only places near the reacting sites were searched.", "eV": {"r²SCAN+rVV10": -1.33, "HSE06-D3(BJ)": -1.25, "rev-vdW-DF2": -1.24, "RPBE": -0.51, "ωB97M-V": -1.21}, "agreement": "The slab's 4 methods with dispersion agree on the sign, and span 0.12 eV, or 9% of r²SCAN+rVV10's value. RPBE, without dispersion, has the same sign as r²SCAN+rVV10.", "zero_point_term_to_add_eV": {"r²SCAN+rVV10": 0.22}}, {"quantity": "reaction energy", "definition": "The energy of the products apart less that of the reactants apart. It's negative where the step releases energy. The surface after was relaxed from this path's end, and may not be in its lowest form.", "eV": {"r²SCAN+rVV10": -0.41, "HSE06-D3(BJ)": -0.35, "rev-vdW-DF2": -0.37, "RPBE": -0.96, "ωB97M-V": -0.37}, "agreement": "The slab's 4 methods with dispersion agree on the sign, and span 0.06 eV, or 15% of r²SCAN+rVV10's value. RPBE, without dispersion, has the same sign as r²SCAN+rVV10."}, {"quantity": "reaction energy to the lowest product found", "definition": "The same equation's energy, to the lowest product of a separate search over sites and conformers, which a learned potential proposed and DFT relaxed. No path to that product was calculated. This case's series take this value. Its route or site, before it relaxed: at the grafted Hf, with H₂O passing the proton on. In it Hf112 is bonded to O98, O149, N127, N139 and O104; O149 is bonded to H151 and Hf112.", "eV": {"r²SCAN+rVV10": -0.62, "HSE06-D3(BJ)": -0.59, "rev-vdW-DF2": -0.59, "RPBE": -1.2, "ωB97M-V": -0.58}, "agreement": "The slab's 4 methods with dispersion agree on the sign, and span 0.04 eV, or 6% of r²SCAN+rVV10's value. RPBE, without dispersion, has the same sign as r²SCAN+rVV10."}, {"quantity": "reaction energy before anything leaves", "definition": "The energy of the path's end less that of the reactants apart.", "eV": {"r²SCAN+rVV10": -1.6, "HSE06-D3(BJ)": -1.42, "rev-vdW-DF2": -1.39, "RPBE": -0.56, "ωB97M-V": -1.48}, "agreement": "The slab's 4 methods with dispersion agree on the sign, and span 0.21 eV, or 13% of r²SCAN+rVV10's value. RPBE, without dispersion, has the same sign as r²SCAN+rVV10.", "zero_point_term_to_add_eV": {"r²SCAN+rVV10": 0.28}}, {"quantity": "desorption energy of what leaves", "definition": "The energy of the products apart less that of the path's end. It includes the surface's relaxation afterwards, and no barrier to it was searched for.", "eV": {"r²SCAN+rVV10": 1.19, "HSE06-D3(BJ)": 1.07, "rev-vdW-DF2": 1.02, "RPBE": -0.4, "ωB97M-V": 1.11}, "agreement": "The slab's 4 methods with dispersion agree on the sign, and span 0.17 eV, or 14% of r²SCAN+rVV10's value. RPBE, without dispersion, has the opposite sign to r²SCAN+rVV10."}], "rate_constants": {"about": "log₁₀ of rates in s⁻¹ over one saddle at one site, by harmonic transition-state theory. Each takes its method's energies, and r²SCAN+rVV10's quantum vibrations of the atoms that the zero-point terms cover, with those under 50 cm⁻¹ raised to that. The spread is that of the methods with dispersion. It isn't the whole error, since tunnelling, other paths, anharmonic motion and the other atoms' entropy are left out. None is given where a barrier is too low for the theory, or from a molecule that the method binds by under 3kT. They haven't been checked against measurements, and aren't rates of growth or etching.", "tables": [{"of": "From the adsorbed complex over the saddle. The molecule can desorb instead, so this doesn't rank gases by how readily they react. The products lie above this saddle, so the whole step can be far slower.", "rates": [{"celsius": 100, "log10_per_second": {"r²SCAN+rVV10": 8.5, "HSE06-D3(BJ)": 6.6, "rev-vdW-DF2": 7.5, "RPBE": 4.8, "ωB97M-V": 6.0}, "spread_in_decades": 2.5}, {"celsius": 200, "log10_per_second": {"r²SCAN+rVV10": 9.0, "HSE06-D3(BJ)": 7.6, "rev-vdW-DF2": 8.3, "RPBE": 6.1, "ωB97M-V": 7.1}, "spread_in_decades": 1.9}, {"celsius": 300, "log10_per_second": {"r²SCAN+rVV10": 9.4, "HSE06-D3(BJ)": 8.2, "rev-vdW-DF2": 8.8, "RPBE": 7.0, "ωB97M-V": 7.8}, "spread_in_decades": 1.6}, {"celsius": 400, "log10_per_second": {"r²SCAN+rVV10": 9.6, "HSE06-D3(BJ)": 8.6, "rev-vdW-DF2": 9.1, "RPBE": 7.6, "ωB97M-V": 8.3}, "spread_in_decades": 1.3}]}, {"of": "Backwards from the path's end over the saddle. The molecule can desorb instead, so this doesn't rank gases by how readily they react.", "rates": [{"celsius": 100, "log10_per_second": {"r²SCAN+rVV10": 6.1, "HSE06-D3(BJ)": 5.6, "rev-vdW-DF2": 6.6, "RPBE": null, "ωB97M-V": 3.6}, "spread_in_decades": 3.0}, {"celsius": 200, "log10_per_second": {"r²SCAN+rVV10": 7.4, "HSE06-D3(BJ)": 6.9, "rev-vdW-DF2": 7.7, "RPBE": null, "ωB97M-V": 5.4}, "spread_in_decades": 2.3}, {"celsius": 300, "log10_per_second": {"r²SCAN+rVV10": 8.2, "HSE06-D3(BJ)": 7.8, "rev-vdW-DF2": 8.5, "RPBE": null, "ωB97M-V": 6.5}, "spread_in_decades": 2.0}, {"celsius": 400, "log10_per_second": {"r²SCAN+rVV10": 8.7, "HSE06-D3(BJ)": 8.4, "rev-vdW-DF2": 9.0, "RPBE": null, "ωB97M-V": 7.3}, "spread_in_decades": 1.7}]}]}, "states": {"about": "All of these are r²SCAN+rVV10's, unless a key names another method. An atom's number is its place in the cell, and a bonded neighbour is any atom within about 1.3 times the sum of the covalent radii, which at a saddle can be a mere contact. Energies count from the surface before the step, with any arriving gas far away. An imaginary wavenumber is from DFT's curvature along a direction that the optimiser's model gave, so its size is a lower limit. Stiff vibrations are the harmonic ones above 1300 cm⁻¹, of the atoms around the reacting bonds alone. A slab's gap and edges are those of the whole thin slab at its k-points, surface states and underside included, so they aren't the material's own. Where a molecule has no bound empty level, its LUMO is a state of its box. The dipole is the whole cell's, and is positive where its positive end is on top.", "in_order": [{"state": "the surface before the step", "is": "a minimum", "lengths_Å": {"Hf112–N127": 2.03}, "bonded_neighbours_Å": {"Hf112": "O98 1.99, O104 2.53, N127 2.03, N139 2.04, N115 2.11", "N127": "C128 1.45, C126 1.46, Hf112 2.03"}, "bader_charges_e": {"Hf112": 2.52, "N127": -1.25}, "gap_eV": {"r²SCAN+rVV10": 3.57, "HSE06-D3(BJ)": 4.36}, "band_edges_from_the_vacuum_eV": {"r²SCAN+rVV10": {"highest_filled": -4.76, "lowest_empty": -1.2}, "HSE06-D3(BJ)": {"highest_filled": -5.38, "lowest_empty": -1.02}}, "dipole_e_Å": 0.29}, {"state": "the first arriving gas", "is": "a molecule of H₂O", "lengths_Å": {"O149–H150": 0.96}, "stiff_vibrations_per_cm": [1642, 3811, 3913], "bonded_neighbours_Å": {"O149": "H150 0.96, H151 0.96", "H150": "O149 0.96"}, "bader_charges_e": {"O149": -1.13, "H150": 0.57}, "homo_lumo_gap_eV": {"r²SCAN+rVV10": 7.22, "HSE06-D3(BJ)": 7.97}}, {"state": "the second arriving gas", "is": "a molecule of H₂O", "lengths_Å": {"O152–H153": 0.96}, "stiff_vibrations_per_cm": [1642, 3811, 3913], "bonded_neighbours_Å": {"O152": "H153 0.96, H154 0.96", "H153": "O152 0.96"}, "bader_charges_e": {"O152": -1.13, "H153": 0.57}, "homo_lumo_gap_eV": {"r²SCAN+rVV10": 7.22, "HSE06-D3(BJ)": 7.97}}, {"state": "the adsorbed complex", "is": "a minimum off the path, the lowest that was found with the gas whole, which may lie at another site", "energy_eV": -1.33, "lengths_Å": {"H150–O152": 1.78, "O152–H153": 0.97, "O149–H150": 0.98, "O149–H108": 1.6, "H151–O106": 2.07}, "bonded_neighbours_Å": {"O106": "H110 0.96, Si83 1.64", "H108": "O104 1.01", "O149": "H151 0.97, H150 0.98", "H150": "O149 0.98", "H151": "O149 0.97", "O152": "H153 0.97, H154 0.97", "H153": "O152 0.97"}, "bader_charges_e": {"O106": -1.44, "H108": 0.67, "O149": -1.23, "H150": 0.64, "H151": 0.61, "O152": -1.2, "H153": 0.59, "sum over the atoms from the gas": 0.02}, "gap_eV": {"r²SCAN+rVV10": 3.31, "HSE06-D3(BJ)": 4.09}, "dipole_e_Å": 0.12}, {"state": "the path's start", "is": "a minimum", "energy_eV": -1.05, "lengths_Å": {"H150–O152": 1.66, "H153–N127": 1.69, "Hf112–O149": 2.36, "O152–H153": 1.02, "O149–H150": 1.0, "Hf112–N127": 2.13}, "other_bonds_since_the_reactants": "O104–Hf112 parted"}, {"state": "the saddle", "is": "a saddle", "energy_eV": -0.98, "lengths_Å": {"H150–O152": 1.42, "H153–N127": 1.33, "Hf112–O149": 2.28, "O152–H153": 1.19, "O149–H150": 1.06, "Hf112–N127": 2.21}, "angles_deg": {"H153–O152–H150": 82, "O149–H150–O152": 160, "O152–H153–N127": 171, "Hf112–N127–H153": 104, "H150–O149–Hf112": 110, "N127–Hf112–O149": 78}, "imaginary_wavenumber_per_cm": 736, "bonded_neighbours_Å": {"Hf112": "O98 1.95, O149 2.28, N115 2.08, N139 2.08, N127 2.21, C114 2.84", "N127": "H153 1.33, C128 1.47, C126 1.48, Hf112 2.21", "O149": "H151 0.98, H150 1.06, Hf112 2.28", "H150": "O149 1.06", "O152": "H154 0.96, H153 1.19", "H153": "O152 1.19, N127 1.33"}, "bader_charges_e": {"Hf112": 2.56, "N127": -1.24, "O149": -1.31, "H150": 0.65, "O152": -1.22, "H153": 0.56}, "gap_eV": {"r²SCAN+rVV10": 4.19, "HSE06-D3(BJ)": 5.01}, "dipole_e_Å": 0.61, "other_bonds_since_the_reactants": "O104–Hf112 parted"}, {"state": "the path's end", "is": "a minimum", "energy_eV": -1.6, "lengths_Å": {"H150–O152": 0.99, "H153–N127": 1.03, "Hf112–O149": 2.1, "O152–H153": 1.89, "O149–H150": 1.67, "Hf112–N127": 2.34}, "bonded_neighbours_Å": {"Hf112": "O98 1.95, O149 2.10, N115 2.08, N139 2.12, N127 2.34, C114 2.84", "N127": "H153 1.03, C128 1.48, C126 1.49, Hf112 2.34", "O149": "H151 0.98, Hf112 2.10", "H150": "O152 0.99", "O152": "H154 0.96, H150 0.99", "H153": "N127 1.03"}, "bader_charges_e": {"Hf112": 2.57, "N127": -1.15, "O149": -1.31, "H150": 0.63, "O152": -1.22, "H153": 0.44}, "gap_eV": {"r²SCAN+rVV10": 4.25, "HSE06-D3(BJ)": 4.88}, "dipole_e_Å": 0.81, "other_bonds_since_the_reactants": "O104–Hf112 parted"}, {"state": "the surface after the step", "is": "a minimum", "lengths_Å": {"Hf112–O149": 1.95}, "stiff_vibrations_per_cm": [3741, 3910], "bonded_neighbours_Å": {"Hf112": "O149 1.95, O98 1.98, O104 2.51, N139 2.04, N115 2.08", "O149": "H151 0.96, Hf112 1.95"}, "bader_charges_e": {"Hf112": 2.59, "O149": -1.25}, "gap_eV": {"r²SCAN+rVV10": 3.81, "HSE06-D3(BJ)": 4.62}, "band_edges_from_the_vacuum_eV": {"r²SCAN+rVV10": {"highest_filled": -5.14, "lowest_empty": -1.33}, "HSE06-D3(BJ)": {"highest_filled": -5.79, "lowest_empty": -1.17}}, "dipole_e_Å": 0.18}, {"state": "the first leaving gas", "is": "a molecule of C₃H₉N", "lengths_Å": {"H153–N127": 1.01}, "bonded_neighbours_Å": {"N127": "H153 1.01, C128 1.45, C126 1.45", "H153": "N127 1.01"}, "bader_charges_e": {"N127": -1.03, "H153": 0.33}, "homo_lumo_gap_eV": {"r²SCAN+rVV10": 5.15, "HSE06-D3(BJ)": 5.6}}, {"state": "the second leaving gas", "is": "a molecule of H₂O", "lengths_Å": {"H150–O152": 0.96}, "stiff_vibrations_per_cm": [1642, 3810, 3914], "bonded_neighbours_Å": {"H150": "O152 0.96", "O152": "H154 0.96, H150 0.96"}, "bader_charges_e": {"H150": 0.57, "O152": -1.13}, "homo_lumo_gap_eV": {"r²SCAN+rVV10": 7.22, "HSE06-D3(BJ)": 7.97}}]}, "structures": {"about": "Positions in Å of the reacting groups and the atoms that hold them, with the vacuum along +z. The slab is periodic in its plane, so two bonded atoms may be printed a cell apart. The minima and saddles are r²SCAN+rVV10's.", "the path's start": "O98 1.41 11.20 13.90; Hf112 1.61 11.80 15.76; C114 2.06 14.16 17.40; N115 2.48 13.68 16.08; C125 -1.36 10.04 15.75; C126 -0.66 9.96 17.09; N127 0.38 10.97 17.29; C128 1.05 10.74 18.56; H129 -0.67 9.89 14.92; H130 -1.85 11.00 15.60; H131 -2.12 9.26 15.68; H132 -1.40 10.05 17.90; H133 -0.22 8.95 17.21; H134 1.84 11.47 18.74; H135 1.51 9.74 18.61; H136 0.34 10.81 19.40; N139 3.32 10.77 16.35; O149 -0.33 13.08 15.41; H150 -0.76 13.30 16.28; H151 -0.04 13.91 14.96; O152 -1.20 13.08 17.87; H153 -0.65 12.23 17.74; H154 -2.10 12.80 18.04", "the saddle": "O98 1.42 11.19 13.89; Hf112 1.59 11.82 15.73; C114 2.07 14.09 17.36; N115 2.52 13.66 16.03; C125 -1.37 10.02 15.74; C126 -0.66 9.91 17.08; N127 0.30 11.01 17.34; C128 1.00 10.74 18.60; H129 -0.67 9.96 14.90; H130 -1.91 10.96 15.64; H131 -2.08 9.21 15.63; H132 -1.40 9.91 17.89; H133 -0.14 8.95 17.15; H134 1.71 11.53 18.83; H135 1.55 9.79 18.56; H136 0.28 10.68 19.43; N139 3.25 10.72 16.37; O149 -0.31 13.05 15.46; H150 -0.78 13.21 16.40; H151 -0.06 13.89 15.03; O152 -1.13 13.02 17.77; H153 -0.50 12.02 17.63; H154 -2.05 12.82 17.93", "the path's end": "O98 1.44 11.22 13.86; Hf112 1.47 11.90 15.68; C114 2.01 14.14 17.33; N115 2.48 13.69 16.01; C125 -1.34 9.85 15.68; C126 -0.63 9.73 17.01; N127 0.14 10.95 17.36; C128 0.82 10.75 18.65; H129 -0.65 9.96 14.84; H130 -2.01 10.72 15.67; H131 -1.94 8.96 15.49; H132 -1.34 9.53 17.81; H133 0.08 8.89 17.00; H134 1.33 11.67 18.96; H135 1.56 9.96 18.55; H136 0.10 10.48 19.43; N139 3.07 10.72 16.41; O149 -0.32 12.99 15.54; H150 -1.16 13.38 16.93; H151 -0.09 13.78 15.01; O152 -1.47 13.31 17.87; H153 -0.57 11.69 17.53; H154 -2.42 13.45 17.85"}, "run_times": ["search for the lowest product with the learned potential PET-MAD and D3(BJ), 2 runs (154 to 161 atoms): 1,077 to 1,109 s each on 16 vCPUs (AMD EPYC).", "first guesses at the step's saddles with the learned potential PET-MAD and D3(BJ), 2 runs (154 to 161 atoms): 890 to 1,006 s each on 16 vCPUs (AMD EPYC).", "relaxations with a learned potential, and not DFT, 3 runs (138 to 154 atoms): 19 to 71 s each on one shared H100.", "checks of the proposed structures with the learned potential PET-MAD and D3(BJ), 3 runs (154 to 161 atoms): 67 to 851 s each on 8 vCPUs (AMD EPYC, Intel Xeon).", "r²SCAN+rVV10 relaxation in our DFT code, with the learned potential PET-MAD choosing the steps, 18 runs (112 to 154 atoms): 32 to 293 s each on 16 vCPUs (AMD EPYC, Intel Xeon).", "r²SCAN+rVV10 single point in our DFT code, with a search for lower electronic states, 21 runs (112 to 154 atoms): 43 to 189 s each on 16 vCPUs (AMD EPYC, Intel Xeon).", "r²SCAN+rVV10 relaxation of a molecule in our DFT code, with the learned potential PET-MAD choosing the steps (49 atoms): 60 s on 16 vCPUs (AMD EPYC).", "r²SCAN+rVV10 single point of a molecule in our DFT code, with a search for lower electronic states (49 atoms): 68 s on 16 vCPUs (AMD EPYC).", "search for the step's paths with the learned potential PET-MAD and D3(BJ) (154 atoms): 8,403 s on 16 vCPUs (AMD EPYC).", "searches for saddles and their ends with a learned potential, and not DFT, 3 runs (154 atoms): 21 to 516 s each on one shared H100.", "turning groups about their bonds, with no energies: 5 s on 4 vCPUs (AMD EPYC).", "r²SCAN+rVV10 relaxation of a molecule in our DFT code, with the learned potential PET-MAD choosing the steps, 4 runs (3 to 13 atoms): 12 to 44 s each on 8 vCPUs (AMD EPYC).", "r²SCAN+rVV10 single point of a molecule in our DFT code, with a search for lower electronic states, 4 runs (3 to 13 atoms): 15 to 41 s each on 8 vCPUs (AMD EPYC).", "r²SCAN+rVV10 search for saddles and their ends in our DFT code, with the learned potential PET-MAD choosing the steps (154 atoms): 2,088 s on 16 vCPUs (AMD EPYC).", "rev-vdW-DF2 single point in our DFT code, with a search for lower electronic states, 2 runs (138 to 148 atoms): 54 to 75 s each on 16 vCPUs (AMD EPYC).", "RPBE single point in our DFT code, with a search for lower electronic states, 2 runs (138 to 148 atoms): 55 to 64 s each on 16 vCPUs (AMD EPYC, Intel Xeon).", "HSE06-D3(BJ) single point in our DFT code, with a search for lower electronic states, 2 runs (138 to 148 atoms): 18 to 20 s each on one H200.", "ωB97M-V single point in our DFT code, with a search for lower electronic states, 2 runs (138 to 148 atoms): 32 to 35 s each on one H200.", "rev-vdW-DF2 single point of a molecule in our DFT code, with a search for lower electronic states, 3 runs (3 to 13 atoms): 11 to 21 s each on 8 vCPUs (AMD EPYC, Intel Xeon).", "RPBE single point of a molecule in our DFT code, with a search for lower electronic states, 3 runs (3 to 13 atoms): 6 to 15 s each on 8 vCPUs (AMD EPYC).", "HSE06-D3(BJ) single point of a molecule in our DFT code, with a search for lower electronic states, 3 runs (3 to 13 atoms): 12 to 21 s each on 8 vCPUs (AMD EPYC).", "ωB97M-V single point of a molecule in our DFT code, with a search for lower electronic states, 3 runs (3 to 13 atoms): 34 to 65 s each on 8 vCPUs (AMD EPYC, Intel Xeon).", "rev-vdW-DF2 single points on 4 structures in our DFT code, with a search for lower electronic states (154 atoms): 778 s on 16 vCPUs (Intel Xeon).", "RPBE single points on 4 structures in our DFT code, with a search for lower electronic states (154 atoms): 757 s on 16 vCPUs (Intel Xeon).", "HSE06-D3(BJ) single points on 4 structures in our DFT code, with a search for lower electronic states (154 atoms): 71 s on one H200.", "ωB97M-V single points on 4 structures in our DFT code, with a search for lower electronic states (154 atoms): 119 s on one H200.", "r²SCAN+rVV10 force constants by finite differences in our DFT code, 5 runs (138 to 154 atoms): 669 to 1,807 s each on 16 vCPUs (AMD EPYC).", "r²SCAN+rVV10 force constants by finite differences in our DFT code, 3 runs (3 to 13 atoms): 35 to 155 s each on 8 vCPUs (AMD EPYC, Intel Xeon)."]}